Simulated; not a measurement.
{"formula": "C12H16ClN5O2S", "space_group": "P-1", "property": "relaxed structure and formation energy", "method": {"name": "r²SCAN+rVV10", "program": "dft", "known_error": "On molecular and organic crystals with hydrogen in our tests, none with a Hubbard U, it put 14 formation energies 0.1 eV per atom below their measured enthalpies, and made volumes 5% too small, on average. Its competing phases and elements may have used any of our builds. Put on one zero, their energies agreed within 0.13 meV per atom in nine of ten, but about one magnetic run in fifty ended in another state."}, "notes": ["The hull is built from a list of measured and predicted phases of these elements, in the same method. Most of those were relaxed by a learned potential and then loosely by DFT, which in a few left the potential's cell as it was.", "The formation energy leaves out zero-point energy, which matters with so much hydrogen, and in our tests those of compounds rich in N–H bonds lay 0.06 to 0.19 eV per atom below their measured enthalpies.", "The cohesive energy is relative to free atoms, and not to free molecules.", "An organic compound can lie far above the hull and still keep, since its bonds change only over high barriers.", "The groups are judged by their atoms' distances, and leave out bonds to metals.", "A label such as C1 counts that element's sites, in the structure's order.", "The formation energy is relative to graphite, H₂ molecules, O₂ molecules, N₂ molecules, orthorhombic S₈ and Cl₂ molecules.", "Our list of phases has no other structure of this formula, so none was compared.", "In a crystal of molecules, the gap in r²SCAN+rVV10 was typically 35 to 45% narrower than by G₀W₀ in our tests."], "structure": {"cell": {"a": 7.385, "b": 7.535, "c": 13.652, "alpha": 86.04, "beta": 74.1, "gamma": 83.92}, "sites": [["C", "2i", 0.0175, 0.4705, 0.3243], ["C", "2i", 0.0488, 0.7544, 0.9804], ["C", "2i", 0.1946, 0.5515, 0.3154], ["C", "2i", 0.2503, 0.127, 0.4209], ["C", "2i", 0.2648, 0.1598, 0.5165], ["C", "2i", 0.3905, 0.8318, 0.9916], ["C", "2i", 0.399, 0.1602, 0.3345], ["C", "2i", 0.4287, 0.2245, 0.528], ["C", "2i", 0.423, 0.7427, 0.5588], ["C", "2i", 0.4378, 0.7735, 0.6546], ["C", "2i", 0.4471, 0.2535, 0.6274], ["C", "2i", 0.4612, 0.6616, 0.2442], ["H", "2i", 0.0012, 0.8021, 0.0578], ["H", "2i", 0.0415, 0.3433, 0.0311], ["H", "2i", 0.0458, 0.3323, 0.3006], ["H", "2i", 0.0591, 0.4562, 0.726], ["H", "2i", 0.0508, 0.8638, 0.9234], ["H", "2i", 0.068, 0.5256, 0.5969], ["H", "2i", 0.1248, 0.0751, 0.4115], ["H", "2i", 0.1487, 0.1332, 0.5826], ["H", "2i", 0.2051, 0.1533, 0.7319], ["H", "2i", 0.2741, 0.0787, 0.2409], ["H", "2i", 0.305, 0.5556, 0.151], ["H", "2i", 0.295, 0.6961, 0.5499], ["H", "2i", 0.3108, 0.8759, 0.0671], ["H", "2i", 0.3223, 0.7521, 0.7218], ["H", "2i", 0.3875, 0.9381, 0.9335], ["H", "2i", 0.4638, 0.2166, 0.0114], ["O", "2i", 0.2745, 0.5095, 0.048], ["O", "2i", 0.3928, 0.1302, 0.2399], ["N", "2i", 0.2438, 0.6041, 0.3941], ["N", "2i", 0.3225, 0.5806, 0.2234], ["N", "2i", 0.3267, 0.2192, 0.7185], ["N", "2i", 0.378, 0.2712, 0.8007], ["N", "2i", 0.4126, 0.6725, 0.3478], ["S", "2i", 0.2838, 0.6487, 0.9605], ["Cl", "2i", 0.0365, 0.9725, 0.236]], "relaxed_in": "r²SCAN+rVV10", "before_relaxation": {"source": "a measured one, of the deuterated compound, from the Crystallography Open Database", "space_group": "P-1", "cell": {"a": 7.44, "b": 7.713, "c": 13.61, "alpha": 86.48, "beta": 74.24, "gamma": 85.21}, "sites": [["C", "2i", 0.0193, 0.4663, 0.3221], ["C", "2i", 0.0521, 0.7542, 0.9769], ["C", "2i", 0.1963, 0.5488, 0.3139], ["C", "2i", 0.2515, 0.1212, 0.4215], ["C", "2i", 0.2665, 0.1559, 0.5165], ["C", "2i", 0.3933, 0.8262, 0.9899], ["C", "2i", 0.3978, 0.1559, 0.3371], ["C", "2i", 0.4274, 0.2236, 0.5289], ["C", "2i", 0.427, 0.7419, 0.5562], ["C", "2i", 0.442, 0.7754, 0.6514], ["C", "2i", 0.446, 0.2557, 0.6283], ["C", "2i", 0.4604, 0.6588, 0.2444], ["H", "2i", 0.0094, 0.8019, 0.0451], ["H", "2i", 0.0342, 0.3307, 0.0301], ["H", "2i", 0.048, 0.3462, 0.3], ["H", "2i", 0.05, 0.468, 0.7216], ["H", "2i", 0.0553, 0.8488, 0.9251], ["H", "2i", 0.0571, 0.5338, 0.6068], ["H", "2i", 0.1423, 0.0742, 0.4138], ["H", "2i", 0.1659, 0.1336, 0.5749], ["H", "2i", 0.225, 0.167, 0.7283], ["H", "2i", 0.289, 0.078, 0.2455], ["H", "2i", 0.306, 0.561, 0.1622], ["H", "2i", 0.3174, 0.6952, 0.5488], ["H", "2i", 0.3234, 0.868, 0.057], ["H", "2i", 0.3423, 0.7516, 0.7099], ["H", "2i", 0.3965, 0.9208, 0.9381], ["H", "2i", 0.4785, 0.2127, 0.0089], ["O", "2i", 0.2683, 0.5175, 0.0468], ["O", "2i", 0.3915, 0.1243, 0.2422], ["N", "2i", 0.2456, 0.5997, 0.3925], ["N", "2i", 0.3211, 0.5786, 0.223], ["N", "2i", 0.3278, 0.2219, 0.7177], ["N", "2i", 0.3801, 0.2742, 0.8002], ["N", "2i", 0.4149, 0.6692, 0.3465], ["S", "2i", 0.2818, 0.6495, 0.9596], ["Cl", "2i", 0.0346, 0.9645, 0.2363]]}}, "values": {"formation_energy_eV_per_atom": -0.173, "energy_above_hull_meV_per_atom": 244, "cohesive_energy_eV_per_atom": 4.6, "band_gap_eV": 2.93, "gap_is_direct": false, "least_direct_gap_eV": 2.95, "density_g_per_cm3": 1.51, "volume_Å3_per_atom": 9.81, "magnetic_order": "none", "covalent_groups_of_non_metals_per_formula_unit": {"C10H10N5O": 1, "C2H6OS": 1}, "dimensions_of_bonding": 0, "is_polar": false, "nearest_neighbours_Å": {"H–O": 0.99, "H–N": 1.04, "C–H": 1.08, "C–N": 1.31, "C–O": 1.34, "C–C": 1.38, "O–S": 1.53, "H–Cl": 2.02}, "neighbours": {"C1": "3 H at 1.09 Å and 1 C at 1.47 Å", "C2 and C6": "3 H at 1.09 Å and 1 S at 1.79 Å", "C3 and C11": "2 N at 1.32 to 1.37 Å and 1 C at 1.43 to 1.47 Å", "C4, C5, C9 and C10": "1 H at 1.08 to 1.09 Å and 2 C at 1.38 to 1.40 Å (C–C–C 120 to 121°)", "C7": "1 O at 1.34 Å and 2 C at 1.40 Å", "C8": "3 C (2 at 1.40 and 1 at 1.43 Å)", "C12": "3 N (1 at 1.31, 1 at 1.35 and 1 at 1.37 Å)", "H1, H2, H3, H4, H5, H6, H7, H8, H12, H13, H14, H15 and H16": "1 C at 1.08 to 1.09 Å", "H9": "1 N at 1.04 Å, facing 1 Cl at 2.04 Å (N–H···Cl 178°)", "H10": "1 O at 0.99 Å, facing 1 Cl at 2.02 Å (O–H···Cl 177°)", "H11": "1 N at 1.06 Å, facing 1 O at 1.55 Å (N–H···O 177°)", "O1": "1 S at 1.53 Å", "O2": "1 H at 0.99 Å and 1 C at 1.34 Å", "N1 and N4": "1 C at 1.31 to 1.32 Å and 1 N at 1.37 Å (C–N–N 101 to 102°)", "N2": "1 H at 1.06 Å and 2 C at 1.35 and 1.37 Å (C–N–C 106°)", "N3": "1 H at 1.04 Å, 1 C at 1.34 Å and 1 N at 1.37 Å (C–N–N 115°)", "N5": "2 C at 1.36 and 1.37 Å and 1 N at 1.37 Å", "S": "1 O at 1.53 Å and 2 C at 1.79 Å", "Cl": "2 H at 2.02 and 2.04 Å (166° apart)"}, "lowest_mixture_of_other_formulas": [{"formula": "NH4CH2O2N", "space_group": "Ibam", "share_of_atoms": 0.297, "formation_energy_eV_per_atom": -0.731, "structure_is_from": "the Materials Project"}, {"formula": "C", "share_of_atoms": 0.288}, {"formula": "(NH4)2S", "space_group": "Fm-3m", "share_of_atoms": 0.173, "formation_energy_eV_per_atom": -0.377, "structure_is_from": "OQMD"}, {"formula": "NH4Cl", "space_group": "P-43m", "share_of_atoms": 0.162, "formation_energy_eV_per_atom": -0.706, "structure_is_from": "the Materials Project"}, {"formula": "C3H6N6", "space_group": "P2_1/c", "share_of_atoms": 0.045, "formation_energy_eV_per_atom": -0.23}, {"formula": "(NH4)2S5", "space_group": "P2_1/c", "share_of_atoms": 0.034, "formation_energy_eV_per_atom": -0.3, "structure_is_from": "the Materials Project"}], "energy_above_that_mixture_meV_per_atom": 244}, "measured": ["Measured at 173 K: a = 7.440 Å, b = 7.713 Å, c = 13.610 Å, α = 86.48°, β = 74.24° and γ = 85.21° (Centore et al., The Journal of organic chemistry, 2017; COD 4032480). That crystal had deuterium in place of hydrogen. The relaxed volume is 3.0% smaller. In the measured cell, the relaxed fractional coordinates put every atom but H within 0.08 Å of its measured place, and every H within 0.19 Å. A measured place of H is often rough, above all where it was found with X-rays, which hardly see H and put it too near the atom that it is bonded to."], "notes_on_the_results": {"notes": ["DFT reaches this structure both by itself and after a learned potential has taken the relaxation's first steps. No distortion of lower symmetry was looked for, except any that an order of spins or orbitals brings, so the crystal may be unstable against one.", "The strongest bonds, judged by their lengths, form separate C₁₀H₁₀ON₅ and C₂H₆OS groups and single Cl atoms, and the shortest contact between those is H–O at 1.55 Å. Between atoms other than H it is O–N at 2.61 Å.", "No moments survive from a start with parallel spins.", "The band gap is indirect, from the zone-boundary point k = (0, 0.5, 0) to the zone-boundary point k = (0.5, 0, 0). The least direct gap lies at the zone-boundary point k = (0, 0.5, 0). Here k is in the reciprocal axes of the conventional cell."]}, "run_times": {"relaxation_and_ground_state": ["The learned potential PET-MAD, first guess at the structure, which DFT may not use (74 atoms): 61 s on 4 vCPUs (AMD EPYC).", "r²SCAN+rVV10 single point, 2 runs (74 atoms, 12 k-points, spin-polarised): 25 to 36 s each on 16 vCPUs.", "r²SCAN+rVV10 relaxation, 4 runs (74 atoms): from 20 s (18 k-points, 2 steps) to 64 s (12 k-points, 15 steps) on 16 vCPUs (Intel Xeon), summing to 2.9 min.", "r²SCAN+rVV10 single point with band energies, 2 runs (74 atoms, 18 k-points): 26 s (bands at 74 k-points) and 49 s (bands at 45 k-points) on 16 vCPUs.", "Together these used 86 vCPU-minutes."]}}